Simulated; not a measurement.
{"formula": "CsV3O8", "space_group": "P2_1/m", "property": "refractive index and optical absorption", "method": {"name": "r²SCAN by independent particles, moved to HSE06's gap, without excitons, local fields, phonons or spin–orbit coupling", "program": "dft", "known_error": "In our tests on 54 crystals with direct gaps over 1.2 eV, it missed the refractive index measured below the gap by 3% on average, while Abbe numbers were about a quarter too high, and absorption near the edge was often only half the measured."}, "notes": ["The onsets share the error of HSE06's gap. In our tests on 25 oxides of early transition metals to which it gave 2 to 4 eV, HSE06 missed the measured gap, mostly an edge of absorption, by 0.4 eV on average, and was usually too wide.", "Coordinates of k are in the reciprocal axes of the conventional cell.", "The remaining notes are on the crystal's structure and ground state.", "In our tests on thirteen oxides of pentavalent V, the gap in r²SCAN was from 13% narrower than the measured one to 30% wider, and more often wider."], "caution": "The crystal's structure or ground state is in some doubt; see the notes after the results.", "values": {"refractive_index_at_long_wavelengths": 2.11, "electronic_permittivity": 4.45, "refractive_index_at_589_nm": 2.2, "refractive_index_at_589_nm_by_polarisation": {"at 10° from c": 2.08, "along b": 2.25, "at 16° from a": 2.27}, "birefringence_at_long_wavelengths": 0.146, "birefringence_at_589_nm": 0.197, "abbe_number": 15, "onset_of_direct_absorption_at_1_per_μm_eV": 3.57, "onset_above_band_gap_eV": 0.12, "onset_of_direct_absorption_at_10_per_μm_eV": 3.61, "direct_absorption_at_589_nm_per_μm": 0, "efficiency_of_an_ideal_solar_cell_0.5_μm_thick_by_direct_absorption_percent": 0.9}, "structure": {"cell": {"a": 5.033, "b": 8.519, "c": 8.298, "beta": 96.35}, "sites": [["Cs", "2e", 0.0645, 0.25, 0.4463], ["V", "2e", 0.0816, 0.25, 0.9371], ["V", "4f", 0.4331, 0.5566, 0.1719], ["O", "2e", 0.4288, 0.25, 0.7631], ["O", "2e", 0.8938, 0.25, 0.0784], ["O", "4f", 0.1079, 0.6024, 0.2084], ["O", "4f", 0.3223, 0.0892, 0.9967], ["O", "4f", 0.4454, 0.5562, 0.685]], "relaxed_in": "r²SCAN", "starting_structure": "a calculated one from the Materials Project"}, "ground_state": {"method": "r²SCAN", "program": "dft", "energy_above_hull_meV_per_atom": 0, "magnetic_order": "none"}, "notes_on_the_results": {"notes": ["Every transition is moved up by 1.11 eV, which makes the least direct gap 3.57 eV, as in HSE06. The band gap in HSE06 is 3.45 eV, and without phonons nothing is absorbed between the two.", "The transition across r²SCAN's least direct gap, at a point near k = (0.37, 0, −0.53), is weak: its Kane energy 2|p|²/m is 0.12 eV, as a mean over polarisations. The first transition at that point whose mean Kane energy is 1 eV or more lies 2.66 eV higher. But absorption is strong just above that gap, so the transition across the least direct gap doesn't describe the edge.", "Some polarisation reaches 1 per μm at 3.57 eV, and at 3.98 eV all of them do, a spread of 0.41 eV. The first polarisation lies nearly perpendicular to the bc plane and the last at 16° from c, 83° apart.", "Up to 11 eV, the mean ε₂, smoothed, has peaks of 3.6 at 4.5 eV, 5.3 at 6.3 eV and 5.4 at 8.3 eV.", "The remaining notes are on the crystal's structure and ground state.", "Learned potentials relaxed some other structures of this formula and put them higher, and DFT didn't calculate them, so one may still be lower."]}, "run_times": {"this_property": ["HSE06 single point with band energies (24 atoms, 36 k-points, bands at 7 k-points): 55 s on 16 vCPUs (AMD EPYC).", "r²SCAN single point with independent-particle optics, 2 runs (24 atoms, 54 k-points): 30 s (1 k-point for the optics, 65 empty bands) and 14 min (105 empty bands) on 4 vCPUs (AMD EPYC).", "Together these used 74 vCPU-minutes."]}}